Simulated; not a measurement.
{"formula": "Ba2CaWO6", "space_group": "I4/m", "property": "point defect", "of": {"defect": "K on Ba's site"}, "method": {"name": "r²SCAN supercell at one k-point, searched from several starting structures in PBEsol, corrected for its size, and set against HSE06's band edges", "program": "VASP 6.6.1, with our DFT code for the band edges and the permittivity, and pydefect 0.10.1 for the correction", "known_error": "Twenty-four acceptors' levels were 0.26 eV from measured ones on average, and mostly too deep, and localised holes were up to 0.8 eV too deep; formation energies were 0.5 eV off for Schottky and Frenkel pairs, nearly all in halides, and a like calculation of neutral oxygen vacancies was 0.8 eV off."}, "notes": ["Charges from +1 to −1 were calculated, in a supercell of 60 atoms whose images lie 10.3 Å apart. There, at one mean-value k-point, away from Γ, VASP relaxed nine defect structures with PBEsol, and then, with r²SCAN, the best at each charge that the defect held. A relaxation stops, often at its first step in the second functional, once it is predicted to gain under 4 meV more in the first or 8 meV in the second, and that gain is counted. One that runs out of steps may have up to 50 meV left. The size correction (after Kumagai and Oba) uses a static permittivity of 24 to 27 by axis.", "The remaining notes are on the crystal's structure and ground state.", "In a wide-gap oxide of Ti, V, Nb, Ta, Mo or W, the gap in r²SCAN is typically 0 to 15% below the measured edge of absorption, by our tests."], "caution": "Some of these results are doubtful; see the notes after them.", "values": {"host_band_gap_eV": 4.33, "stable_charges": [1, 0, -1], "transition_levels": [{"charges": "+1/0", "above_valence_band_eV": null, "below_conduction_band_eV": null}, {"charges": "0/-1", "above_valence_band_eV": 0.96, "below_conduction_band_eV": 3.36, "kind": "hole localised at the defect"}], "formation_energy_with_fermi_level_at_valence_band_top_eV": {"+1": 0.69, "0": 1.13, "-1": 2.09}, "formation_energy_with_fermi_level_in_mid_gap_eV": -0.07, "growth_for_these_energies": {"favours_the_defect": "most", "chemical_potentials_from_elements_at_0_K_eV": {"K": -1.78, "Ba": -5.08}, "in_equilibrium_with": ["O₂ gas at 1000 K and 1 bar", "solid CaO from the Materials Project", "solid K₂WO₄ from the Materials Project"]}, "unpaired_electrons": {"+1": 0, "0": 1, "-1": 0}, "capture_of_a_carrier": {"charge_before": 0, "captures": "electron", "zero_phonon_line_eV": 3.36, "relaxation_energy_eV": 1.46, "mean_phonon_energy_meV": 52, "huang_rhys_factor": 28.3, "classical_barrier_to_nonradiative_capture_eV": 0.62, "emission_peak_if_radiative_eV": 1.9, "emission_width_at_300_K_eV": 0.74}}, "structure": {"cell": {"a": 5.928, "c": 8.44}, "sites": [["Ba", "4d", 0, 0.5, 0.25], ["Ca", "2a", 0, 0, 0], ["W", "2b", 0, 0, 0.5], ["O", "4e", 0, 0, 0.2716], ["O", "8h", 0.2442, 0.2998, 0]], "relaxed_in": "r²SCAN", "starting_structure": "a measured one from the Crystallography Open Database"}, "ground_state": {"method": "r²SCAN", "program": "our DFT code", "energy_above_hull_meV_per_atom": 0, "magnetic_order": "none"}, "notes_on_the_results": {"notes": ["Aligned by the mean electrostatic potential, HSE06's valence-band top lies 0.72 eV below r²SCAN's, and its conduction-band bottom 0.35 eV above r²SCAN's, whose gap is 3.25 eV with the supercell's settings. These values leave out spin–orbit coupling, which narrows the ground state's gap by 0.02 eV. Unless it is said below, a deep level stays put while those edges move, so its depth changes by that edge's shift.", "The level (+1/0) isn't settled, since if the localised hole comes out too deep, it comes out too near the valence band. The crossing (+1/−1) doesn't depend on that, and lies 0.70 eV above the valence-band top. At the level (0/−1) the hole is localised on a pair of O that were 2.71 Å apart. Its energy is taken from the orbital that it empties, in the distorted cell with that orbital filled, since r²SCAN would spread it out, and moves with the valence-band top from r²SCAN to HSE06.", "At a charge of −1, it has 12 O at 2.93 to 3.17 Å, where Ba had 12 O at 2.82 to 3.15 Å. At a charge of +1, it has 12 O at 2.67 to 3.31 Å, where Ba had 12 O at 2.82 to 3.15 Å, and lies 0.3 Å off the site, and 2 O atoms have moved 0.7 Å towards the defect's site, and two O have formed a bond of 1.51 Å. At a charge of 0 the defect has the localised hole. It is shared by two O, which close from 2.71 to 2.30 Å and hold 46% and 42% of its orbital.", "At a charge of 0 the defect can capture an electron from the conduction-band bottom, which frees 3.36 eV. The atoms then move, by 4.2 amu^½ Å in mass-weighted distance, and give 1.46 eV to phonons, so the emission peaks at 1.90 eV. Of that relaxation, 0.37 eV is the correction for the cell's size, mostly for the ions' polarisation beyond it. The motion and its forces are only those within the cell. By the forces that set off that motion, the phonons' mean energy is 52 meV, and so the Huang–Rhys factor is 28. That makes the band 0.65 eV wide at half its height in the cold, and 0.74 eV at 300 K. The two states' parabolas cross 0.62 eV up, which is the classical barrier to capture without light. Any error in HSE06's gap passes into these energies. Stiff modes rule the phonons' mean energy, so the Huang–Rhys factor is a lower bound. The electron is taken from its band's edge, though by this method it first traps itself in this crystal, by 0.20 eV, which would lower the zero-phonon line by as much. In our tests in GaN, this method's emission peaks were 0.15 to 0.9 eV too low.", "By this method a hole also traps itself in the perfect crystal, by 0.68 eV, so no more than the rest of its depth binds it to the defect.", "These numbers aren't settled, and are only for information. Counted from the valence-band top, the runs put the level (+1/0) at 0.44 eV.", "O₂ is taken as no richer than at 1000 K and 1 bar, and all else is at 0 K. With the Fermi level less than 2.23 eV below the conduction-band bottom its energy is below zero, so it would form until it had pushed the Fermi level back.", "The charge 0 is stable by only 0.26 eV, which is within this method's error, so it may not be stable at all. This K has no valence electron left to give once the defect's charge is −1, so at +1 the further holes are on the host's atoms. Only the nearest neighbours are listed, so longer bonds may be left out. In such a compound of W, HSE06's gap may be too wide as well as too narrow, and the levels' depths err with it. The edges' error also passes into the formation energies of charged states, and of those with a shallow or localised carrier."]}, "run_times": {"this_property": ["Our DFT code, HSE06 single point with band energies (10 atoms, 4×4×4 k-mesh, bands at 1 k-point): 28 s on 16 vCPUs (AMD EPYC).", "Our DFT code, r²SCAN single point with band energies (10 atoms, 5×5×5 k-mesh, bands at 4 k-points): 5 s on 4 vCPUs (AMD EPYC).", "Our DFT code, r²SCAN DFPT Γ-point phonons, permittivity and Born charges with their ground state (10 atoms, 4×4×4 k-mesh, further k-points of its own for the field's response): 15 s on 16 vCPUs (AMD EPYC).", "pydefect, finite-size charge corrections, 17 runs: 2 to 3 s each on 4 vCPUs (AMD EPYC), summing to 38 s.", "Its runs, timed or not, include those on the perfect crystal, and any on an element, but not those behind its hull of competing phases."]}}